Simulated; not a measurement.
{"step": "CCHCHC* → CHCHC* + C*", "face": "γ-TiAl(110)", "about": "Part of a network of reactions for the thermal atomic layer deposition of TiAl on itself. The slab was cut from the crystal at rev-vdW-DF2's lattice (a = 2.808, c = 4.064 Å), and is 8.4 Å thick, with its lowest 57% of atoms held and Al outermost. Its indices are those of the usual four-atom cell, whose a is √2 times that one. In rev-vdW-DF2 it had the lowest surface energy, by only 1 to 3%, of 8 endings of 5 low-index faces that aren't polar, each in its smallest cell, at chemical potentials midway between those of the film's equilibria with its two neighbouring solids. In rev-vdW-DF2's tests of this slab with Cl, CO and an adatom, a finer k-mesh than the energies' moved an energy of adsorption by up to 0.02 eV (1.3%), a wider cell (where the site was the same) by 0.02 eV (1.4%), and more held layers by 0.09 eV (6.0%), where the percentages are of those energies' mean size. The film is taken to be this form of the crystal, though it may grow in another, or be amorphous. The clean slab has no moment in rev-vdW-DF2, but r²SCAN+rVV10 has a magnetic state that is 5 meV an atom lower, which isn't used.", "method": "Plane-wave PAW DFT in our DFT code. rev-vdW-DF2 made the structures and vibrations, from starts that learned potentials proposed, and r²SCAN+rVV10, optB88-vdW and RPBE are single points on those structures. optB88-vdW is close kin to rev-vdW-DF2, so their agreement shows little, and RPBE has no dispersion, so it binds large fragments too weakly. A star marks what is adsorbed. Each fragment is alone in its cell on a clean face, where a film that grows is crowded and rough. Energies are electronic, with no zero-point energy unless they say so. The slab is Al48Ti36, with its lowest 48 atoms held, in a cell of 1.37 nm² by 25 Å, with a dipole correction. Its k-mesh is 2×2 shifted for structures and 3×3 for energies, which are extrapolated from a Gaussian smearing of 0.2 eV. Each energy had a search for lower electronic states. rev-vdW-DF2's also tested for a magnet, and the other methods have spin only where it found one. Wavenumbers are with the slab held still, so by the reduced mass the stretch of a bond to one of its atoms is too low, by up to about half where that atom is much the lighter. Reactants and products are each at their lowest found, and apart, from runs that aren't among those timed here. Atoms count as bonded within 1.22 times the sum of their covalent radii plus 0.1 Å, and hollows of different stacking aren't told apart.", "search": "The learned potential PET-MAD began 18 scans and 40 guesses with the bonds half made, and refined the lowest, which it also tried at 24 other places. Another learned potential climbed from 32 copies of the lowest tops. DFT tried 1 of the lowest paths, and a lower one may exist. Moves between sites and conformers are taken to be faster than the step. One calculator jumped between all these structures, which is the likely cause of any warning on its trajectory's energy.", "known_errors": ["Against 15 barriers of small molecules on Ru, Rh, Ir and NiAl, derived from measurements (three are those of functionals that match molecular beams, one of them RPBE), the mean absolute error was 0.41 eV (46% of the mean size) in rev-vdW-DF2, 0.50 (55%) in r²SCAN+rVV10, 0.35 (39%) in optB88-vdW and 0.16 (18%) in RPBE. On average rev-vdW-DF2 put the 7 from the gas 0.56 eV (77%) too low, the 5 splittings on the surface 0.29 eV (31%) too low and the 3 recombinations 0.28 eV (22%) too high. In rev-vdW-DF2, 29 differences between them of over 0.2 eV (0.87 on average) were 58% off, and 86% had the right sign. So rev-vdW-DF2 missed our pass mark (0.2 eV and 25%, with differences under 50% off and 85% right in sign). RPBE met it. Trends between faces are barely tested. No measured case had a halogen, a precursor or a large ligand, or was on Mo or a silicide.", "A random 162 steps were searched again on PET-MAD alone, about three times as hard and from another seed. In rev-vdW-DF2 its top was over 0.1 eV lower (about 14% of a typical barrier) in 24, and that much higher in 11. Only 10 of the lower ones were converged saddles that lead to the products, and those were at most 0.5 eV lower.", "As a test of the program alone, VASP made r²SCAN+rVV10 single points on the same structures for 1099 steps of smaller fragments without spin. Its barriers differed from our DFT code's by a mean 0.004 eV (0.6% of their mean size), and by at most 0.03."], "outcome": "The top is a saddle that was converged on DFT's forces, with a negative curvature along its mode. DFT relaxations from its two sides gave the structures before and after it. Those could stop at 0.05 eV/Å, so either may be a shelf and no true minimum.", "top_above_the_reactants_eV": {"rev-vdW-DF2": 1.51, "r²SCAN+rVV10": 1.54, "optB88-vdW": 1.46, "RPBE": 1.52, "range": "0.08 eV, 5% of their mean size (0.08 eV without RPBE)"}, "reaction_energy_eV": {"rev-vdW-DF2": 0.48, "r²SCAN+rVV10": 0.39, "optB88-vdW": 0.46, "RPBE": 0.65, "range": "0.26 eV, 53% of their mean size (0.09 eV without RPBE)", "signs": "agree"}, "rates": {"about": "By transition-state theory, at kT/h over the highest in free energy of the top and the two sides, with no tunnelling, diffusion or count of equivalent paths. Where two fragments meet, a constant is per site, and is to be multiplied by both coverages. The adsorbate's atoms vibrate harmonically on a rigid slab, with imaginary modes and those under 50 cm⁻¹ raised to that, which understates the entropy of what is loosely bound.", "°C": [200, 300, 400], "forward": {"rev-vdW-DF2_zero_point_change_to_the_top_eV": -0.06, "rev-vdW-DF2_prefactor_over_the_top_at_300_°C_per_s": "3.3e+12", "log10_rate_constant_per_s": {"rev-vdW-DF2": [-3.0, -0.3, 1.7], "r²SCAN+rVV10": [-3.3, -0.5, 1.5], "optB88-vdW": [-2.4, 0.2, 2.1], "RPBE": [-3.1, -0.4, 1.6], "range": [0.9, 0.7, 0.6], "range_without_RPBE": [0.9, 0.7, 0.6]}}, "backward": {"rev-vdW-DF2_zero_point_change_to_the_top_eV": 0.0, "rev-vdW-DF2_prefactor_over_the_top_at_300_°C_per_s": "6.5e+12", "log10_rate_constant_per_s": {"rev-vdW-DF2": [1.7, 3.7, 5.1], "r²SCAN+rVV10": [0.4, 2.6, 4.2], "optB88-vdW": [2.1, 4.0, 5.3], "RPBE": [3.5, 5.1, 6.3], "range": [3.1, 2.5, 2.1], "range_without_RPBE": [1.7, 1.4, 1.1]}}}, "in_rev-vdW-DF2": {"apart": {"CCHCHC*": "C to 2 Al and 2 Ti (×2)", "C*": "C to 2 Al and 2 Ti", "CHCHC*": "C to 2 Al and 2 Ti (×2); C to 1 Al and 1 Ti"}, "along_the_path": {"before": {"eV_against_the_top_on_the_structures_mesh": -1.52, "parting_C1–C2_Å": 1.46, "bonded": "C to 2 Al and 2 Ti (×2)"}, "top": {"eV_against_the_top_on_the_structures_mesh": 0.0, "parting_C1–C2_Å": 2.21, "bonded": "C to 2 Al and 2 Ti (×2); C to 1 Al (×2)"}, "after": {"eV_against_the_top_on_the_structures_mesh": -0.63, "parting_C1–C2_Å": 2.97, "bonded": "C to 2 Al and 2 Ti (×2); C to 2 Al; C to 1 Al"}}, "at_the_top": {"bonds_to_the_slab_Å": {"C1–Ti(s)": [1.98, 2.04], "C1–Al(s)": [1.99, 2.06], "C2–Al(s)": [2.04], "C4–Al(s)": [2.3], "C6–Ti(s)": [2.05, 2.25], "C6–Al(s)": [2.08, 2.12]}, "own_bonds_Å": {"C2–H3": 1.1, "C2–C4": 1.41, "C4–H5": 1.1, "C4–C6": 1.46}, "bader_charge_e": -4.31, "bader_charges_e": {"C1": -1.92, "C2": -0.59, "H3": 0.02, "C4": -0.22, "H5": 0.03, "C6": -1.64}, "work_function_eV": {"clean": 4.29, "with_it": 4.12}, "d_band_centre_of_the_bonded_atoms_when_clean_eV": 1.13, "largest_move_of_a_slab_atom_Å": 0.21, "wavenumbers_cm-1": "388i 232 268 312 383 417 458 530 611 623 713 868 1006 1128 1206 1299 2939 2965", "structure_Å": "C1 0.00 0.00 0.04; C2 1.08 -0.97 1.70; H3 1.14 -0.58 2.73; C4 0.53 -2.26 1.57; H5 0.35 -2.84 2.48; C6 0.11 -2.85 0.31; Ti(s) 0.06 -1.42 -1.44; Ti(s) 0.11 1.48 -1.27; Al(s) -1.99 0.03 0.07; Al(s) 2.05 0.03 0.21; Al(s) 2.18 -2.87 0.09; Ti(s) 0.05 -4.20 -1.23; Al(s) -1.99 -2.83 0.08"}}, "run_times": ["a search for a fragment's poses with the learned potential PET-MAD (90 atoms): 501 s on 16 vCPUs (AMD EPYC).", "a search for a step's saddles with the learned potential PET-MAD (90 atoms): 568 s on 16 vCPUs (AMD EPYC).", "rev-vdW-DF2 search for a saddle and its ends in our DFT code, with the learned potential PET-MAD choosing the steps (90 atoms): 367 s on 16 vCPUs (AMD EPYC).", "rev-vdW-DF2 relaxation of a slab in our DFT code (84 atoms): 24 s on 16 vCPUs (AMD EPYC).", "rev-vdW-DF2 single point on a slab in our DFT code, with a search for lower electronic states, 3 runs (84 to 90 atoms): 22 to 286 s each on 16 vCPUs (AMD EPYC).", "r²SCAN+rVV10 single point on a slab in our DFT code, with a search for lower electronic states, 2 runs (84 to 90 atoms): 85 to 129 s each on 16 vCPUs (AMD EPYC).", "optB88-vdW single point on a slab in our DFT code, with a search for lower electronic states, 2 runs (84 to 90 atoms): 35 to 57 s each on 16 vCPUs (AMD EPYC).", "RPBE single point on a slab in our DFT code, with a search for lower electronic states, 2 runs (84 to 90 atoms): 26 to 37 s each on 16 vCPUs (AMD EPYC).", "searches for saddles and their ends with a learned potential, and not DFT (90 atoms): 34 s on one shared H100.", "rev-vdW-DF2 force constants of an adsorbate by finite differences in our DFT code (90 atoms): 468 s on 16 vCPUs (AMD EPYC)."]}